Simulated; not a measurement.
{"formula": "MgGa2Se4", "space_group": "I-4", "property": "piezoelectric response", "method": {"name": "r²SCAN+rVV10, from the Berry phases and stresses of strained cells, the Born charges and the vibrations at Γ, at 0 K, with the response to a field in r²SCAN", "program": "dft", "known_error": "In our tests of r²SCAN on three crystals like wurtzite, d₃₃ was 2 to 20% from the measured one, and a soft crystal's coefficients, or those whose electrons' and atoms' parts largely cancel, can be much further off."}, "notes": ["The coefficients are the independent ones of one domain, in Voigt's notation, with x along a and y in the plane of a and b. e is for a held strain, and d for a free crystal. Both change sign in the inverted crystal.", "The remaining notes are on the crystal's structure and ground state.", "The gap in r²SCAN+rVV10 is typically 20 to 30% too narrow, by our tests."], "caution": "Some of these results are doubtful; see the notes after them.", "structure": {"cell": {"a": 5.719, "c": 10.741}, "sites": [["Mg", "2a", 0, 0, 0], ["Ga", "2b", 0, 0, 0.5], ["Ga", "2c", 0, 0.5, 0.25], ["Se", "8g", 0.2308, 0.2445, 0.6357]], "relaxed_in": "r²SCAN+rVV10", "starting_structure": "a calculated one, made by putting other elements into a structure from the Materials Project or the Crystallography Open Database and relaxing it with the learned potential PET-OMat"}, "values": {"largest_longitudinal_e_C_per_m2": 0.17, "largest_longitudinal_d_pC_per_N": 2.9, "largest_shear_d_pC_per_N": 7.6, "size_of_hydrostatic_d_pC_per_N": 0.0, "largest_longitudinal_g_mV_m_per_N": 37.3, "largest_thickness_coupling_k2_percent": 0.5, "largest_shear_thickness_coupling_k2_percent": 1.1, "largest_clamped_film_e31f_C_per_m2": 0.19, "largest_harvesting_figure_GPa": 0.46, "e_C_per_m2": {"e14": 0.13, "e15": -0.01, "e31": -0.02, "e36": 0.19}, "d_pC_per_N": {"d14": 3.8, "d15": -0.2, "d31": -1.0, "d36": 7.3}, "elastic_constants_GPa": {"C11": 57.8, "C12": 25.7, "C13": 35.2, "C33": 58.2, "C44": 33.5, "C66": 26.7, "C16": 1.7}}, "ground_state": {"method": "r²SCAN+rVV10", "program": "dft", "energy_above_hull_meV_per_atom": 0, "magnetic_order": "none"}, "notes_on_the_results": {"notes": ["The longitudinal e is largest in size along (x, y, z) = (0.56, 0.60, 0.58), at +0.17 C/m². Of that, −0.56 comes from the electrons with the atoms held, and +0.73 from the atoms' shifts.", "A plate's most nearly longitudinal thickness vibration has a coupling k² of up to 0.5%, with the plate's normal along (x, y, z) = (0.56, 0.62, 0.55). Along it, the static permittivity with the cell held is 8.7, and the stiffness against stretching is 81 GPa. A shear thickness vibration's k² is up to 1.1%, with the normal along (x, y, z) = (−0.04, 0.73, 0.68). Its motion is along (x, y, z) = (1.00, 0.03, 0.06), with an e of 0.16 C/m² in size and a stiffness at zero field of 29.6 GPa. The static permittivity along that normal is 8.8.", "In a film that its substrate holds in the plane, the transverse coefficient e₃₁,f, which is the charge on its faces for a stretch in the plane, is up to 0.19 C/m² in size, with the film's normal along c. With that normal, e₃₁,f is −0.19 C/m² for a stretch along (x, y, z) = (0.74, −0.67, 0.00), against +0.19 for one across that. Of the −0.19, +0.52 comes from the electrons with the atoms held, and −0.71 from the atoms' shifts, to which the vibration at 222 cm⁻¹ (54% Se and 46% Ga, by kinetic energy) gives −0.45. The harvesting figure e₃₁,f²/ε is up to 0.46 GPa, with the normal along c, where the film's relative permittivity is 9.2.", "In size, the largest longitudinal d is 2.9 pC/N, along (x, y, z) = (0.53, 0.62, 0.58). The largest voltage coefficient g of a plate with electrodes on its faces, which is d over the free crystal's permittivity, both along its normal, is 37.3 mV m/N, along (x, y, z) = (0.54, 0.63, 0.56). The largest shear coefficient of any cut is 7.6 pC/N in size, with the field along c, and the shear in the plane normal to the field. The crystal isn't polar, so an equal pressure on all sides gives no polarisation.", "The electrons' and the atoms' parts largely cancel, so e and the figures that follow from it are rough.", "The remaining notes are on the crystal's structure and ground state.", "Learned potentials relaxed some other structures of this formula and put them higher, and DFT didn't calculate them, so one may still be lower."]}, "run_times": {"this_property": ["r²SCAN+rVV10 finite-difference Γ-point phonons with their ground state (7 atoms, 5×5×5 k-mesh): 43 s on 16 vCPUs (AMD EPYC).", "r²SCAN DFPT permittivity and Born charges with their ground state (7 atoms, 5×5×5 k-mesh, further k-points of its own for the field's response): 78 s on 4 vCPUs (Intel Xeon Platinum 8488C).", "r²SCAN+rVV10 single point with Berry-phase polarisation, 5 runs (7 atoms, 5×5×5 k-mesh): 11 to 24 s each on 4 vCPUs (AMD EPYC), summing to 93 s.", "Together these used 23 vCPU-minutes."]}}